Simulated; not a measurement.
{"formula": "Ag2CdSnS4", "space_group": "Pmn2_1", "property": "lattice thermal conductivity", "of": {"temperature_K": 300}, "method": {"name": "the phonons' Boltzmann equation with three-phonon, four-phonon and isotope scattering, and wave-like tunnelling between branches, on forces from r²SCAN+rVV10", "program": "The DFT code, phono3py 4.13 and FourPhonon 1.3, with our own scripts for the force constants", "known_error": "In our test of r²SCAN near 300 K on 7 crystals with such strongly damped phonons, it was typically a factor of 1.4 from the measured value, and mostly too low."}, "notes": ["The crystal is taken as perfectly ordered, and any mixing of its elements on one kind of site, as in a solid solution, would usually lower the conductivity, and greatly if their masses differ widely.", "The conductivity is a mean over directions, for the perfect lattice as it is at 0 K, whether or not that survives to this temperature.", "The force constants were fitted to the forces in 86 randomly displaced supercells, with Born charges found by perturbation theory with r²SCAN.", "The strongest bonds set the cubic forces' share, which says little of a loosely held atom.", "The carriers' medians are weighted by the heat that each mode carries, and that of the free path needn't be the product of the other two. These medians follow whichever modes still carry the heat, so more scattering can raise them.", "Branches are counted from the lowest at each wavevector.", "The phonons' mesh has 441 wavevectors, and a listed mode's share of the heat is that of all its equivalent wavevectors together. The modes nearest Γ also stand for the longer waves that the mesh misses, so their shares, and those of the lowest frequencies, depend on the mesh. The four-phonon rates are sampled at random, so the lifetime and share of a mode that is scattered mostly that way can be far off.", "Tunnelling between branches is in the conductivity, and is left out of the shares of the heat and of the medians.", "Wavevectors q are in the reciprocal axes of the conventional cell.", "The values leave out spin–orbit coupling.", "The remaining notes are on the crystal's structure and ground state.", "r²SCAN+rVV10 puts Cu's and Ag's filled d levels too high, so such a compound's gap is typically 0.6 to 1.1 eV too narrow, and can close."], "caution": "Some of these results are doubtful; see the notes after them.", "structure": {"cell": {"a": 7.993, "b": 7.169, "c": 6.752}, "sites": [["Ag", "4b", 0.2461, 0.1727, 0], ["Cd", "2a", 0, 0.3463, 0.4821], ["Sn", "2a", 0, 0.6691, 0.9857], ["S", "2a", 0, 0.3555, 0.8596], ["S", "2a", 0, 0.6725, 0.3424], ["S", "4b", 0.2433, 0.838, 0.8715]], "relaxed_in": "r²SCAN+rVV10", "starting_structure": "a calculated one from the Open Quantum Materials Database"}, "values": {"conductivity_W_per_m_K": 0.66, "conductivity_by_axis_W_per_m_K": {"a": 0.86, "b": 0.47, "c": 0.65}, "isotopically_pure_conductivity_W_per_m_K": 0.66, "conductivity_in_100_nm_grains_W_per_m_K": 0.55, "conductivity_by_axis_within_one_100_nm_grain_W_per_m_K": {"a": 0.72, "b": 0.36, "c": 0.55}, "frequency_below_which_heat_is_carried_in_100_nm_grains_cm-1": {"50%": 37, "90%": 114}, "percent_of_heat_by_the_lowest_three_branches_in_100_nm_grains": 38, "lattice_thermal_diffusivity_mm2_per_s": 0.41, "isochoric_heat_capacity_MJ_per_m3_K": 1.59, "heat_carriers": {"median_free_path_nm": 8.1, "median_speed_km_per_s": 1.3, "median_lifetime_ps": 5.8, "percent_of_heat_capacity_that_carries_half_the_heat": 0.78}, "frequency_below_which_heat_is_carried_cm-1": {"50%": 25, "90%": 98}, "percent_of_heat_by_frequency_cm-1": {"0 to 25": 46, "25 to 50": 25, "50 to 75": 11, "75 to 100": 9, "100 to 125": 4, "125 to 150": 0, "150 to 175": 0, "175 to 200": 1, "200 to 225": 2, "over 225": 3}, "percent_of_heat_by_branch": {"1": 18, "2": 26, "3": 3, "4": 10, "5": 2, "6": 1, "7 to 48": 41}, "modes_that_carry_the_most_heat": [{"branch": 2, "at": "q = (1/7, 0, 0)", "equivalent_wavevectors": 2, "frequency_cm-1": 10, "speed_km_per_s": 1.6, "lifetime_ps": 130, "percent_of_heat": 5.2}, {"branch": 4, "at": "q = (0, 1/7, 0)", "equivalent_wavevectors": 2, "frequency_cm-1": 26, "speed_km_per_s": 3.6, "lifetime_ps": 18, "percent_of_heat": 4.8}, {"branch": 2, "at": "q = (0, 1/7, 1/9)", "equivalent_wavevectors": 4, "frequency_cm-1": 15, "speed_km_per_s": 2.0, "lifetime_ps": 30, "percent_of_heat": 3.6}, {"branch": 1, "at": "q = (1/7, 0, 0)", "equivalent_wavevectors": 2, "frequency_cm-1": 8, "speed_km_per_s": 1.5, "lifetime_ps": 71, "percent_of_heat": 2.7}, {"branch": 2, "at": "q = (0, 1/7, 0)", "equivalent_wavevectors": 2, "frequency_cm-1": 10, "speed_km_per_s": 1.5, "lifetime_ps": 59, "percent_of_heat": 2.5}, {"branch": 4, "at": "q = (0, 0, 1/9)", "equivalent_wavevectors": 2, "frequency_cm-1": 25, "speed_km_per_s": 4.3, "lifetime_ps": 9.1, "percent_of_heat": 2.4}, {"branch": 2, "at": "q = (0, 0, 1/9)", "equivalent_wavevectors": 2, "frequency_cm-1": 7, "speed_km_per_s": 1.3, "lifetime_ps": 100, "percent_of_heat": 2.4}, {"branch": 2, "at": "q = (1/7, 1/7, 1/9)", "equivalent_wavevectors": 8, "frequency_cm-1": 17, "speed_km_per_s": 1.5, "lifetime_ps": 17, "percent_of_heat": 1.9}], "heat_capacity_weighted_anharmonic_linewidth_percent_of_frequency": 4.4, "that_linewidth_without_four_phonon_scattering_percent": 2.5, "cubic_forces_at_classical_thermal_displacements_percent_of_harmonic": 24, "four_phonon_percent_of_heat_carrying_phonons_scattering": 34, "tunnelling_percent_of_conductivity": 20}, "ground_state": {"method": "r²SCAN+rVV10", "program": "dft", "energy_above_hull_meV_per_atom": 8, "magnetic_order": "none"}, "notes_on_the_results": {"notes": ["The conductivity would be 58% higher without four-phonon scattering, and unchanged in the relaxation-time approximation.", "Our own correction for the longest sound waves, which phono3py's mesh samples poorly, gives 13% of the conductivity.", "The grains' walls are taken to scatter every phonon. The conductivity in grains includes 0.13 W/(m K) of tunnelling, which was calculated again with the walls' scattering added to the modes' widths. The values by axis within one grain include tunnelling.", "Tunnelling isn't calculated again for the mean values without four-phonon scattering and with one isotope of each element, but is held at 0.13 W/(m K).", "By the fitted force constants, the lowest optical mode at Γ is 23 cm⁻¹, moving the atoms mostly along a, with 85% of its kinetic energy on Ag and 15% on S; and the lowest mode of the waves that double the cell, at q = (0, 1/2, 0), is 21 cm⁻¹, moving the atoms mostly along a, with 48% of its kinetic energy on Ag, 18% on S, 17% on Sn and 17% on Cd. Under 40 cm⁻¹ the fit can be off by tens of cm⁻¹, and can hide a weak instability. A mode can be low because its atoms are heavy, so these shares needn't show which atom is held most loosely.", "At 300 K its phonons are strongly damped. Heat then also shifts their frequencies, which is left out, and can change the value by a third or more.", "A separate calculation of its harmonic spectrum, by frozen waves, found no imaginary mode at its own wavevectors."]}, "run_times": {"this_property": ["Drawing of randomly displaced supercells: 2 s on 4 vCPUs (AMD EPYC).", "r²SCAN+rVV10 single point, 90 runs: from 6 s (48 atoms, 2×2×2 k-mesh) to 62 s (80 atoms, 2×2×2 k-mesh) on 16 vCPUs, summing to 41 min.", "r²SCAN DFPT permittivity and Born charges with their ground state (16 atoms, 96 k-points, further k-points of its own for the field's response): 2.0 min on 16 vCPUs (AMD EPYC).", "phono3py and FourPhonon, phonon Boltzmann transport with three-phonon scattering and randomly sampled four-phonon processes, after a fit of force constants to given forces (16 atoms, 441 three-phonon q-points): 2.8 min on 16 vCPUs (AMD EPYC).", "Together these used 12 vCPU-hours."]}}